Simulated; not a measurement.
{"formula": "CaBi2", "space_group": "Cmcm", "property": "relaxed structure and ground state", "method": {"name": "AM05", "program": "VASP 6.6.1", "in_general": "The crystal is relaxed with density functional theory in VASP, a plane-wave PAW code, using AM05, a GGA functional, with spin. DFT starts from a learned potential's guess (PET-MAD or PET-OMat) where that lies near the starting structure, and from the starting structure too where the guess goes far. A few collinear magnetic orders are tried wherever a moment survives, and the relaxation keeps the starting symmetry unless such an order lowers it. All this is at 0 K, for perfectly ordered crystals, without zero-point energy, spin–orbit coupling, a Hubbard U or long-range dispersion forces. VASP gives the energies, forces and stresses, and our own optimiser moves the atoms and the cell, with the stress corrected for the finite cutoff."}, "values": {"volume_Å3_per_atom": 29.98, "density_g_per_cm3": 8.46, "formation_energy_eV_per_atom": -0.575, "band_gap_eV": 0.0, "magnetic_order": "none"}, "structure": {"cell": {"a": 4.728, "b": 16.855, "c": 4.514}, "sites": [["Ca", "4c", 0, 0.098, 0.25], ["Bi", "4c", 0, 0.4338, 0.25], ["Bi", "4c", 0, 0.7424, 0.25]], "relaxed_in": "AM05", "starting_structure": "a measured one from the Crystallography Open Database", "before_relaxation": {"space_group": "Cmcm", "cell": {"a": 4.697, "b": 17.069, "c": 4.613}, "sites": [["Ca", "4c", 0, 0.0974, 0.25], ["Bi", "4c", 0, 0.4342, 0.25], ["Bi", "4c", 0, 0.7449, 0.25]]}}, "measured": ["Measured at an unlisted temperature: a = 4.697 Å, b = 17.069 Å and c = 4.613 Å (Winiarski et al., Physical Chemistry Chemical Physics, 2016; COD 7226121). The relaxed volume is 2.7% smaller. In the measured cell, the relaxed fractional coordinates put every atom within 0.05 Å of its measured place."], "notes_on_the_results": {"notes": ["Relaxed CaBi₂: space group Cmcm, 6 atoms in the primitive cell, 29.98 Å³ per atom, 8.46 g/cm³", "Neighbours: Ca has 10 Bi at 3.31 to 3.64 Å and 2 Ca at 4.00 Å. Bi1 has 2 Bi at 3.17 Å and 6 Ca (4 at 3.31 and 2 at 3.64 Å). Bi2 has 4 Bi at 3.28 Å and 4 Ca (2 at 3.39 and 2 at 3.51 Å).", "Formation energy: −0.575 eV per atom, from fcc Ca (space group Fm-3m) and rhombohedral Bi (space group R-3m).", "Magnetism: no moments survive from a start with parallel spins.", "Band gap (AM05): none, so it is a metal. The density of states at the Fermi level, averaged over about 0.1 eV, is 0.33 per eV per atom."]}, "run_times": {"this_calculation": ["VASP, AM05 single point, 2 runs (6 atoms): 26 s (32 k-points, spin-polarised, light settings) and 62 s (280 k-points) on 16 vCPUs (AMD EPYC).", "The learned potential PET-OMat, finite-difference Hessian to precondition DFT's relaxation, 2 runs (6 atoms): 8 to 12 s each on 4 vCPUs.", "VASP, AM05 relaxation, 2 runs (6 atoms): 2.9 min (120 k-points, 6 steps) and 3.1 min (280 k-points, 4 steps) on 16 vCPUs (AMD EPYC).", "VASP, AM05 single point with band energies (6 atoms, 280 k-points, bands at 116 k-points): 1.9 min on 16 vCPUs (AMD EPYC).", "Together these used 2.5 vCPU-hours."]}}